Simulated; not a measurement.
{"formula": "Hf2MnIr", "space_group": "P4/mmm", "property": "Mössbauer parameters", "of": {"nucleus": "193Ir"}, "method": {"name": "r²SCAN", "program": "dft", "known_error": "These runs use's own PAW data, which differ from the ground state's."}, "notes": ["Spin–orbit coupling is left out, which can move the gradients at and beside Hf and Ir. In our tests it moved some heavy elements' by next to nothing, and Bi's in Bi₂Se₃ by over half."], "values": {"sites": {"Ir": {"isomer_shift_mm_per_s": 1.22, "quadrupole_splitting_mm_per_s": -3.04, "Vzz_1e21_V_per_m2": -19.7, "asymmetry": 0, "Vzz_axis": "along c"}}}, "structure": {"cell": {"a": 3.198, "c": 6.406}, "sites": [["Hf", "2g", 0, 0, 0.2373], ["Mn", "1c", 0.5, 0.5, 0], ["Ir", "1d", 0.5, 0.5, 0.5]], "relaxed_in": "r²SCAN", "starting_structure": "a calculated one from the Open Quantum Materials Database"}, "ground_state": {"method": "r²SCAN", "program": "dft", "energy_above_hull_meV_per_atom": null, "magnetic_order": "none"}, "notes_on_the_results": {"notes": ["The parameters are for atoms at rest. Velocities are for the γ ray of 73 keV. The splitting has the sign of eQVzz, for the ground level's tabulated quadrupole moment Q of +751 mb (Stone, IAEA, INDC(NDS)-0833, 2021).", "By Löwdin's projections in the DFT code, Ir's d orbitals hold 7.99 electrons, and dxy + dx²−y² − (dxz + dyz)/2 − dz² is +0.05, with z along the axis of Vzz. These counts move charge from anions to cations, so they compare only between sites with like neighbours, and to about 0.03 electron. A positive imbalance makes Vzz more positive, but uneven p orbitals, which aren't counted, often outweigh it.", "The isomer shift is against Ir metal, from the density at the nucleus by a straight line that is fitted to the measured shifts of 7 sites. So few sites make the known error itself unsure, and five of them are complex ions, which we calculated in salts of our own choice.", "The remaining notes are on the crystal's structure and ground state.", "We don't give the energy above the hull, which is in doubt."]}, "run_times": {"this_property": ["r²SCAN single point with electric field gradients (4 atoms, 15,000 k-points): 1.9 min on 4 vCPUs (Intel Xeon).", "r²SCAN single point with electric field gradients on a coarser k-mesh as a check (4 atoms, 5,832 k-points): 41 s on 4 vCPUs (Intel Xeon).", "r²SCAN single point (4 atoms, 3,150 k-points): 37 s on 4 vCPUs (Intel Xeon).", "Together these used 13 vCPU-minutes."]}}